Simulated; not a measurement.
{"series": "dissociative adsorption, as the site's atoms change (reaction: GeCl₄(g) → GeCl₃* + Cl*; crystal: Ge; face: (001)-2×1; cover of the other sites: H; site: the two atoms of one dimer)", "what_changes": "the site's atoms", "about": "These values are gathered from the members' own records, and the series may have further members that aren't given here. A pair of members is compared in the methods that have both. The methods disagree on it if two put it in opposite orders, each by more than any stated margin, and it's otherwise too close to tell if one is within that margin. Signs are counted likewise. A percentage is null where the mean size is within the margin. Agreement between methods doesn't show that they're right.", "quantities": [{"quantity": "the adsorption energy, in eV", "methods_and_checks": ["Plane-wave PAW DFT on slabs in the DFT code, with no zero-point terms. A learned potential proposed the structures, r²SCAN+rVV10 converged them, and any other method is a single point on those. This sort of step missed our check against measurements. Against 3 measured activation energies of hydrides' and HCl's sticking on Si(001) and Ge(001), with zero-point terms added and the lowest of our mechanisms for each, r²SCAN+rVV10 was off by 0.33 eV on average (98% of their mean size), and too low in each. On the same structures the error was 0.26 eV (77%) in HSE06-D3(BJ), 0.21 eV (62%) in rev-vdW-DF2, 0.19 eV (57%) in RPBE. An apparent activation energy of sticking is only a rough measure of the saddle's energy from the gas. RPBE has no dispersion term, so can put a state that dispersion binds, as it does a large adsorbed molecule, far too high. The methods' agreement is therefore also counted without it. A value “on a cluster” is a hybrid's on the slab, corrected to the named method on a cluster that is cut from it, and so isn't independent of that hybrid's."], "members": [{"member": "at the two atoms of one dimer (bare Ge and bare Ge)", "r²SCAN+rVV10": -0.45, "HSE06-D3(BJ)": -0.63, "rev-vdW-DF2": -0.43, "RPBE": 0.29, "ωB97M-V on a cluster": -0.6}, {"member": "at the two atoms of one dimer (bare Ge and bare Sn)", "r²SCAN+rVV10": -0.47, "HSE06-D3(BJ)": -0.65, "rev-vdW-DF2": -0.43, "RPBE": 0.31, "ωB97M-V on a cluster": -0.62}], "agreement": {"margin": 0.03, "all methods but RPBE and ωB97M-V on a cluster": {"on_each_member's_sign": {"agree": 2, "disagree": 0}, "on_each_pair's_order": {"agree": 0, "disagree": 0, "too_close_to_tell": 1}}, "all methods": {"on_each_member's_sign": {"agree": 0, "disagree": 2}, "on_each_pair's_order": {"agree": 0, "disagree": 0, "too_close_to_tell": 1}}, "HSE06-D3(BJ) against r²SCAN+rVV10": {"on_each_member's_sign": {"agree": 2, "disagree": 0}, "on_each_pair's_order": {"agree": 0, "disagree": 0, "too_close_to_tell": 1}, "mean_difference": -0.18, "mean_absolute_difference_as_percent_of_the_mean_size": 39.1, "mean_absolute_difference_in_changes_between_members_as_percent_of_their_mean_size": null}, "rev-vdW-DF2 against r²SCAN+rVV10": {"on_each_member's_sign": {"agree": 2, "disagree": 0}, "on_each_pair's_order": {"agree": 0, "disagree": 0, "too_close_to_tell": 1}, "mean_difference": 0.03, "mean_absolute_difference_as_percent_of_the_mean_size": 6.5, "mean_absolute_difference_in_changes_between_members_as_percent_of_their_mean_size": null}, "RPBE against r²SCAN+rVV10": {"on_each_member's_sign": {"agree": 0, "disagree": 2}, "on_each_pair's_order": {"agree": 0, "disagree": 0, "too_close_to_tell": 1}, "mean_difference": 0.76, "mean_absolute_difference_as_percent_of_the_mean_size": 165.2, "mean_absolute_difference_in_changes_between_members_as_percent_of_their_mean_size": null}, "ωB97M-V on a cluster against r²SCAN+rVV10": {"on_each_member's_sign": {"agree": 2, "disagree": 0}, "on_each_pair's_order": {"agree": 0, "disagree": 0, "too_close_to_tell": 1}, "mean_difference": -0.15, "mean_absolute_difference_as_percent_of_the_mean_size": 32.6, "mean_absolute_difference_in_changes_between_members_as_percent_of_their_mean_size": null}}}, {"quantity": "the reaction energy, in eV", "methods_and_checks": ["Plane-wave PAW DFT on slabs in the DFT code, with no zero-point terms. A learned potential proposed the structures, r²SCAN+rVV10 converged them, and any other method is a single point on those. This sort of step missed our check against measurements. Against 3 measured activation energies of hydrides' and HCl's sticking on Si(001) and Ge(001), with zero-point terms added and the lowest of our mechanisms for each, r²SCAN+rVV10 was off by 0.33 eV on average (98% of their mean size), and too low in each. On the same structures the error was 0.26 eV (77%) in HSE06-D3(BJ), 0.21 eV (62%) in rev-vdW-DF2, 0.19 eV (57%) in RPBE. An apparent activation energy of sticking is only a rough measure of the saddle's energy from the gas. RPBE has no dispersion term, so can put a state that dispersion binds, as it does a large adsorbed molecule, far too high. The methods' agreement is therefore also counted without it. A value “on a cluster” is a hybrid's on the slab, corrected to the named method on a cluster that is cut from it, and so isn't independent of that hybrid's."], "members": [{"member": "at the two atoms of one dimer (bare Ge and bare Ge)", "r²SCAN+rVV10": -2.53, "HSE06-D3(BJ)": -2.76, "rev-vdW-DF2": -2.22, "RPBE": -1.34, "ωB97M-V on a cluster": -2.68}, {"member": "at the two atoms of one dimer (bare Ge and bare Sn)", "r²SCAN+rVV10": -2.39, "HSE06-D3(BJ)": -2.6, "rev-vdW-DF2": -2.04, "RPBE": -1.19}], "agreement": {"margin": 0.03, "all methods but RPBE and ωB97M-V on a cluster": {"on_each_member's_sign": {"agree": 2, "disagree": 0}, "on_each_pair's_order": {"agree": 1, "disagree": 0}}, "all methods": {"on_each_member's_sign": {"agree": 2, "disagree": 0}, "on_each_pair's_order": {"agree": 1, "disagree": 0}}, "HSE06-D3(BJ) against r²SCAN+rVV10": {"on_each_member's_sign": {"agree": 2, "disagree": 0}, "on_each_pair's_order": {"agree": 1, "disagree": 0}, "mean_difference": -0.22, "mean_absolute_difference_as_percent_of_the_mean_size": 8.9, "mean_absolute_difference_in_changes_between_members_as_percent_of_their_mean_size": 14.3}, "rev-vdW-DF2 against r²SCAN+rVV10": {"on_each_member's_sign": {"agree": 2, "disagree": 0}, "on_each_pair's_order": {"agree": 1, "disagree": 0}, "mean_difference": 0.33, "mean_absolute_difference_as_percent_of_the_mean_size": 13.4, "mean_absolute_difference_in_changes_between_members_as_percent_of_their_mean_size": 28.6}, "RPBE against r²SCAN+rVV10": {"on_each_member's_sign": {"agree": 2, "disagree": 0}, "on_each_pair's_order": {"agree": 1, "disagree": 0}, "mean_difference": 1.19, "mean_absolute_difference_as_percent_of_the_mean_size": 48.6, "mean_absolute_difference_in_changes_between_members_as_percent_of_their_mean_size": 7.1}}}]}